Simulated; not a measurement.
{"formula": "Ca2RhNbO6", "space_group": "P2_1/c", "property": "refractive index and optical absorption", "method": {"name": "r²SCAN by independent particles, moved to HSE06's gap, without excitons, local fields, phonons or spin–orbit coupling", "program": "dft", "known_error": "In our tests on 54 crystals with direct gaps over 1.2 eV, it missed the refractive index measured below the gap by 3% on average, while Abbe numbers were about a quarter too high, and absorption near the edge was often only half the measured."}, "notes": ["If this gap lies between the filled and the empty d levels of Rh, excitations within that shell can absorb light far below it.", "The onsets share the error of HSE06's gap. In our tests on 13 compounds of Ru, Rh or Os without moments, to which it gave under 2.3 eV, HSE06's gap was always wider than the measured one, by 0.35 eV on average.", "The remaining notes are on the crystal's structure and ground state.", "In our tests on compounds of Rh, Ir, Pd, Pt or Au with oxygen or a halogen, the gap in r²SCAN was typically 30 to 50% narrower than HSE06's, which may itself be too wide."], "structure": {"cell": {"a": 5.419, "b": 5.578, "c": 9.404, "beta": 124.6}, "sites": [["Ca", "4e", 0.2341, 0.0534, 0.7476], ["Rh", "2a", 0, 0, 0], ["Nb", "2d", 0.5, 0, 0.5], ["O", "4e", 0.1598, 0.2, 0.455], ["O", "4e", 0.2523, 0.7093, 0.4504], ["O", "4e", 0.3456, 0.0276, 0.253]], "relaxed_in": "r²SCAN", "starting_structure": "a calculated one from the Alexandria database"}, "values": {"refractive_index_at_long_wavelengths": 2.34, "electronic_permittivity": 5.47, "refractive_index_at_589_nm": 2.46, "refractive_index_at_589_nm_by_polarisation": {"at 20° from c": 2.43, "at 54° from a": 2.45, "along b": 2.49}, "birefringence_at_long_wavelengths": 0.038, "birefringence_at_589_nm": 0.051, "abbe_number": null, "onset_of_direct_absorption_at_1_per_μm_eV": 2.87, "onset_above_band_gap_eV": 0.18, "onset_of_direct_absorption_at_10_per_μm_eV": 3.65, "direct_absorption_at_589_nm_per_μm": 0, "efficiency_of_an_ideal_solar_cell_0.5_μm_thick_by_direct_absorption_percent": 6.0}, "ground_state": {"method": "r²SCAN", "program": "dft", "energy_above_hull_meV_per_atom": 0, "magnetic_order": "none"}, "notes_on_the_results": {"notes": ["Every transition is moved up by 1.32 eV, which makes the least direct gap 2.70 eV, as in HSE06. That is also its band gap, to within 0.02 eV.", "The transition across r²SCAN's least direct gap, at Γ, is forbidden or nearly so: its Kane energy 2|p|²/m is under 0.01 eV. The first transition at that point whose mean Kane energy is 1 eV or more lies 1.95 eV higher.", "The polarisations' onsets lie close together: their spread, from where one reaches 1 per μm to where all do, is 0.02 eV.", "Up to 10 eV, the mean ε₂, smoothed, has peaks of 2.7 at 3.9 eV, 6.4 at 5.0 eV and 10 at 6.9 eV.", "The mean index rises by 0.1138 from 656 to 486 nm, for an Abbe number of 12.8, which doesn't count, since the crystal absorbs at or near those wavelengths.", "Sunlight (AM1.5G) offers 4.1 mA/cm² above the band gap of 2.69 eV, of which a film 500 nm thick on a mirror, with no reflection at its front, absorbs 2.7. With only the radiative loss of a perfect absorber with that gap, a film's efficiency would be 6.0%."]}, "run_times": {"this_property": ["HSE06 single point with band energies (20 atoms, 64 k-points, bands at 6 k-points): 39 s on 16 vCPUs (AMD EPYC).", "r²SCAN single point with independent-particle optics, 2 runs (20 atoms, 72 k-points): 31 s (1 k-point for the optics, 66 empty bands) and 13 min (94 empty bands) on 4 vCPUs (AMD EPYC).", "Together these used 65 vCPU-minutes."]}}